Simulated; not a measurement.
{"formula": "Zr5ZnSn3", "space_group": "P6_3/mcm", "property": "optical response and colour of a metal", "method": {"name": "r²SCAN", "program": "dft", "known_error": "In our tests on 21 metals, its reflectance near 633 nm missed the measured one by 4 percentage points in the median, but by 19 to 28 in copper, TiN and AuAl₂, and in an earlier test by 38 in VN."}, "notes": ["The spectrum is that of independent particles, without local fields or spin–orbit coupling. The free electrons' damping isn't calculated, but taken as 0.1 eV. The transitions between bands are smeared by 0.1 eV, and their lifetimes, which would smooth peaks and dips, are left out.", "A reflectance is a flat surface's at normal incidence, and the colour is that of its mirror reflection in daylight. They and ε are means over polarisations. The film is free-standing and has that mean ε, and the sunlight is AM1.5G. The sphere is far smaller than the wavelength, and a value for a range is a mean over photon energy.", "The lowest plasmon is taken as the first energy at which ε₁ rises through zero with an ε₂ under 2, or under 5 if that zero is sharp. The strongest peak of energy loss can lie far higher. Over 8 eV ε₁ often grazes zero, so the plasmon can be many eV wide, and another zero could have counted. Its energy hasn't been tested against measurement."], "values": {"unscreened_plasma_energy_of_free_electrons_eV": 2.78, "least_unscreened_plasma_energy_over_polarisations_eV": 1.9, "polarisation_of_plasmon_and_onset": "along c", "lowest_plasmon_eV": 16.57, "interband_onset_eV": null, "reflectance_percent": {"450 nm": 45, "550 nm": 49, "633 nm": 48, "650 nm": 48}, "permittivity_at_633_nm": {"ε1": 5.5, "ε2": 17}, "interband_ε2": {"0.5 eV": 60, "0.75 eV": 25, "1 eV": 19, "1.25 eV": 21, "1.5 eV": 21, "2 eV": 17, "3 eV": 14, "5 eV": 11}, "colour_CIELAB": {"L*": 75, "a*": 0, "b*": 3, "C*": 3}, "sunlight_absorbed_by_an_opaque_piece_percent": 49, "daylight_through_a_10_nm_film_percent": 27, "width_of_hyperbolic_range_eV": 0.0, "absorption_of_a_small_sphere_in_water_um2_per_um3": {"400 to 700 nm": 14, "700 to 1350 nm": 5.6}, "mean_interband_ε2_from_800_to_2500_nm": 25}, "structure": {"cell": {"a": 8.674, "c": 5.889}, "sites": [["Zr", "4d", "1/3", "2/3", 0], ["Zr", "6g", 0.2663, 0, 0.25], ["Zn", "2b", 0, 0, 0], ["Sn", "6g", 0.6148, 0, 0.25]], "relaxed_in": "r²SCAN", "starting_structure": "a calculated one from the Materials Project"}, "ground_state": {"method": "r²SCAN", "program": "dft", "energy_above_hull_meV_per_atom": 0, "magnetic_order": "none"}, "notes_on_the_results": {"notes": ["The free electrons' plasma energy is 2.78 eV (1.9 across c and 4.0 along c). The plasmon is given for light polarised along c, where the crystal conducts best. That polarisation's ε₁ first rises through zero at 2.33 eV, but with an ε₂ of 11 that is too damped to count as a plasmon. The lowest zero that is sharp, or has little loss, is the plasmon at 16.57 eV.", "For light polarised along c, the ε₂ of the transitions between bands is already over 1 at 0.3 eV, the lowest energy that is looked at, so no onset is given. A clear window, in which it stays under 1 just above the plasmon, is looked for only where the plasmon lies under 5 eV.", "At 633 nm, by axis, ε is 9.0 + 17i across c and −1.6 + 16i along c. Depending on the polarisation, it reflects 46% across c and 52% along c, a contrast of 6 points.", "The absorption of a small sphere of it in water has no strong, clear peak between 0.5 and 5 eV, but rises to 43 μm² per μm³ by 5 eV. The sphere's plasmon needs ε₁ near −3.5 and a small ε₂.", "From 0.74 eV to 2.33 eV, ε₁ is negative for one polarisation and positive for another, and that is the widest of several such stretches. But to count as hyperbolic it has to be larger in size than ε₂ in both, and no such range is 0.05 eV wide. Within that stretch it comes nearest at 0.99 eV, where ε is 9.8 + 19i across c and −11 + 21i along c."]}, "run_times": {"this_property": ["r²SCAN single point with independent-particle optics (18 atoms, 200 k-points, 159 empty bands): 46 min on 4 vCPUs (AMD EPYC)."]}}